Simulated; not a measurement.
{"formula": "Ti3AuO", "space_group": "Pm-3m", "property": "orbital make-up of the electronic states", "method": {"name": "r²SCAN, with Löwdin's projections of the states", "program": "our DFT code", "known_error": "In our tests on 61 crystals, our DFT code and VASP agreed within 0.05 eV on a centre and 1 point on a share nine times in ten, but another choice of orbitals often changes a share by 10 to 60% of itself, and typically moves a centre by 0.1 eV, or by 0.3 for an early metal's d and 0.7 for a metal's p."}, "notes": ["Our DFT code projects the states on free atoms' orbitals, made orthogonal by Löwdin's method, and our own script averages over energy, so counts and shares are approximate.", "A shell's centre is the mean energy of the middle 80% of its filled states, over all its element's atoms, and its marks are the means around their 10% and 90% points. Its count includes its share of the bonds, so a formally empty shell has one too.", "What a shell has below the lowest energy that is counted, as in the 2s bands of N, O and F, is left out, so its count can be short.", "Energies are from the Fermi level, and states are counted down to −12 eV. A shell may have gaps between its marks, so its centre is a mean and needn't be a level. Weight in a distant band can pull a mark far out, and the centre too.", "Densities of states are of both spins, and are converged to about 5%, except beside narrow peaks and in dips. Those at the Fermi level are averaged over about 0.1 eV, so beside a steep edge they take in its tail.", "The rest of the states lies in shells that aren't named, such as most elements' outer s, or in no orbital, as between the atoms. Most metals' empty p shells aren't projected on, so their neighbours' counts and shares take in part of that weight.", "These states are calculated without spin–orbit coupling, which would split Au 5d.", "The remaining notes are on the crystal's structure and ground state.", "r²SCAN can give a metal moments that are too large, or that the real one lacks, and can choose the wrong order."], "values": {"filled_shells": {"Ti 3d": {"electrons_per_atom": 2.9, "centre_eV": -1.93, "lower_mark_eV": -6.8, "upper_mark_eV": -0.3}, "Au 5d": {"electrons_per_atom": 9.5, "centre_eV": -5.34, "lower_mark_eV": -5.8, "upper_mark_eV": -4.5}, "O 2p": {"electrons_per_atom": 4.9, "centre_eV": -8.09, "lower_mark_eV": -8.9, "upper_mark_eV": -6.9}}, "states_at_the_fermi_level_per_eV_per_atom": 0.65, "mean_states_per_eV_per_atom_in_ranges_from_the_fermi_level": {"−1.5 to 0 eV": 0.8, "−0.3 to 0 eV": 0.55, "0 to 0.3 eV": 0.62, "0 to 1.5 eV": 0.94}, "shares_at_the_fermi_level_percent": {"Ti 3d": 89, "Au 5d": 3, "O 2p": 2, "the rest": 6}, "states_at_the_fermi_level_per_eV_per_atom_of_its_element": {"Ti 3d": 0.96, "Au 5d": 0.098, "O 2p": 0.074}}, "structure": {"cell": {"a": 4.115}, "sites": [["Ti", "3c", 0, 0.5, 0.5], ["Au", "1a", 0, 0, 0], ["O", "1b", 0.5, 0.5, 0.5]], "relaxed_in": "r²SCAN", "starting_structure": "a calculated one, made by putting other elements into a structure from the Materials Project or the Crystallography Open Database and relaxing it with the learned potential PET-OMat"}, "ground_state": {"method": "r²SCAN", "program": "our DFT code", "energy_above_hull_meV_per_atom": 0, "magnetic_order": "ferromagnetic"}, "notes_on_the_results": {"notes": ["Within 1.5 eV of the Fermi level the density of states, per eV and atom and averaged over about 0.1 eV, is highest (1.31) at +0.65 eV. Within 1.5 eV of the Fermi level it is lowest (0.49) at −0.25 eV."]}, "run_times": {"this_property": ["Our DFT code, r²SCAN single point with density of states (5 atoms, 9×9×9 k-mesh, 16×16×16 k-mesh for the density of states, spin-polarised): 15 s on 4 vCPUs (AMD EPYC)."]}}